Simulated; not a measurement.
{"formula": "TiSe", "space_group": "P6_3/mmc", "property": "orbital make-up of the electronic states", "method": {"name": "r²SCAN, with Löwdin's projections of the states", "program": "our DFT code", "known_error": "In our tests on 61 crystals, our DFT code and VASP agreed within 0.05 eV on a centre and 1 point on a share nine times in ten, but another choice of orbitals often changes a share by 10 to 60% of itself, and typically moves a centre by 0.1 eV, or by 0.3 for an early metal's d and 0.7 for a metal's p."}, "notes": ["Our DFT code projects the states on free atoms' orbitals, made orthogonal by Löwdin's method, and our own script averages over energy, so counts and shares are approximate.", "A shell's centre is the mean energy of the middle 80% of its filled states, over all its element's atoms, and its marks are the means around their 10% and 90% points. Its count includes its share of the bonds, so a formally empty shell has one too.", "Energies are from the Fermi level, and states are counted down to −17 eV. A shell may have gaps between its marks, so its centre is a mean and needn't be a level. Weight in a distant band can pull a mark far out, and the centre too.", "Densities of states are of both spins, and are converged to about 5%, except beside narrow peaks and in dips. Those at the Fermi level are averaged over about 0.1 eV, so beside a steep edge they take in its tail.", "The rest of the states lies in shells that aren't named, such as most elements' outer s, or in no orbital, as between the atoms. Most metals' empty p shells aren't projected on, so their neighbours' counts and shares take in part of that weight.", "These states are calculated without spin–orbit coupling, which would split Se 4p.", "The remaining notes are on the crystal's structure and ground state.", "A real form can lie above another if it is made at high pressure or temperature. DFT can also misrank two forms, as r²SCAN puts rutile above anatase, and hcp Co above bcc.", "A non-collinear magnetic order, of which none was calculated, may be lower.", "Without a U, r²SCAN can turn an insulating sulfide or selenide with moments into a metal, as r²SCAN did GaV₄S₈ in our tests, though most such metals had no gap in HSE06 either."], "caution": "The crystal's structure or ground state is in some doubt; see the notes after the results.", "structure": {"cell": {"a": 3.549, "c": 6.62}, "sites": [["Ti", "2a", 0, 0, 0], ["Se", "2c", "1/3", "2/3", 0.25]], "relaxed_in": "r²SCAN", "starting_structure": "a measured one from the Crystallography Open Database"}, "values": {"filled_shells": {"Ti 3d": {"electrons_per_atom": 3.0, "centre_eV": -2.01, "lower_mark_eV": -6.5, "upper_mark_eV": -0.2}, "Se 4p": {"electrons_per_atom": 4.7, "centre_eV": -4.88, "lower_mark_eV": -6.6, "upper_mark_eV": -3.3}}, "states_at_the_fermi_level_per_eV_per_atom": 0.56, "mean_states_per_eV_per_atom_in_ranges_from_the_fermi_level": {"−1.5 to 0 eV": 0.66, "−0.3 to 0 eV": 0.81, "0 to 0.3 eV": 0.49, "0 to 1.5 eV": 0.75}, "shares_at_the_fermi_level_percent": {"Ti 3d": 91, "Se 4p": 6, "the rest": 3}, "states_at_the_fermi_level_per_eV_per_atom_of_its_element": {"Ti 3d": 1.03, "Se 4p": 0.066}}, "ground_state": {"method": "r²SCAN", "program": "our DFT code", "energy_above_hull_meV_per_atom": 34, "magnetic_order": "antiferromagnetic"}, "notes_on_the_results": {"notes": ["Within 1.5 eV of the Fermi level the density of states, per eV and atom and averaged over about 0.1 eV, is highest (1.18) at +1.00 eV. Within 1.5 eV of the Fermi level it is lowest (0.10) at the lower end of that range.", "The remaining notes are on the crystal's structure and ground state.", "Its volume ends 6% larger and its cell's c ends 6% longer than in the measured structure from which it began, which is beyond the usual error.", "The crystal lies 34 meV per atom above another structure of this formula, one built by analogy with a form of TiS, in space group P-6m2.", "Only some starts reach its moments, and DFT often gives such a metal moments that the real one lacks, so this one's may not be real.", "In its magnetic order, a distortion strains the crystal by up to 0.4%, which is averaged out in the structure that is given."]}, "run_times": {"this_property": ["Our DFT code, r²SCAN single point with density of states (8 atoms, 360 k-points, 1,980-point k-mesh for the density of states, spin-polarised): 73 s on 16 vCPUs (AMD EPYC)."]}}